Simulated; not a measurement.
{"formula": "MgAl2Se4", "space_group": "R-3m", "property": "one free layer's structure and bands, and the energy to peel it off the crystal", "method": {"name": "r²SCAN+rVV10, with HSE06 for the gap that is marked so", "program": "dft", "known_error": "In our tests its exfoliation energies lay within the wide scatter of measurements for three crystals and 35% under the one measurement for a fourth, the gaps of 11 monolayers were on average a fifth narrower than tunnelling spectra give on a substrate (which itself narrows them), and the ionisation energies of three dichalcogenides were within 0.15 eV of the usual values on a substrate, so that with the narrow gaps their affinities came out 0.4 to 0.6 eV too large, while wide-gap BN's ionisation energy was 1.5 eV too small. Those tests were all without HSE06."}, "notes": ["The layer's values leave out spin–orbit coupling.", "The shortest contact between the crystal's layers is Se–Se.", "The layer was relaxed with about 14 Å of vacuum between its images, keeping its symmetry, and wasn't tested for distortions or unstable vibrations. Its cell is converged to about 0.3% by its stress, with any steps made between relaxations in fixed cells.", "The space group and the ground state are the bulk crystal's, as are the sizes of the errors in the later notes, though their warnings about the method hold for the layer too.", "The remaining notes are on the crystal's structure and ground state.", "The gap in r²SCAN+rVV10 is typically 20 to 30% too narrow, by our tests."], "caution": "Some of these results are doubtful; see the notes after them.", "values": {"exfoliation_energy_meV_per_Å2": 14.4, "exfoliation_energy_meV_per_atom": 27, "layer_band_gap_eV": 1.92, "layer_gap_is_direct": true, "layer_valence_top_at": "Γ", "layer_conduction_bottom_at": "Γ", "layer_band_gap_hse06_eV": 2.25, "layer_ionisation_energy_eV": 5.19, "layer_electron_affinity_eV": 3.27, "layer_magnetic_order": "none", "layer_thickness_between_outermost_nuclei_Å": 9.55, "layer_strain_when_freed_percent": 0.0, "layer_spacing_in_the_crystal_Å": 12.9, "shortest_contact_between_layers_Å": 4.03}, "structure": {"free_layer": {"layer_group_in_its_standard_setting": "p-3m1", "cell": {"a": 3.875, "b": 3.875, "gamma": 120.0}, "columns": ["element", "x", "y", "height_Å"], "atoms": [["Mg", 0.0, 0.0, 0.0], ["Al", 0.3333, 0.6667, -3.722], ["Al", 0.6667, 0.3333, 3.722], ["Se", 0.0, 0.0, -4.777], ["Se", 0.3333, 0.6667, -1.436], ["Se", 0.6667, 0.3333, 1.436], ["Se", 0.0, 0.0, 4.777]], "relaxed_in": "r²SCAN+rVV10"}, "bulk_crystal": {"cell": {"a": 3.875, "c": 38.686}, "sites": [["Mg", "3a", 0, 0, 0], ["Al", "6c", 0, 0, 0.2372], ["Se", "6c", 0, 0, 0.1234], ["Se", "6c", 0, 0, 0.2962]], "relaxed_in": "r²SCAN+rVV10", "starting_structure": "a calculated one from the Materials Project"}}, "ground_state": {"method": "r²SCAN+rVV10", "program": "dft", "energy_above_hull_meV_per_atom": 23, "magnetic_order": "none"}, "notes_on_the_results": {"notes": ["Where the edges lie is less sure than the gap, since other valleys may come close.", "In HSE06, by the DFT code, at the same positions and without spin–orbit coupling, the layer's gap is 2.25 eV, direct or nearly so. The crystal's gap in HSE06 is 2.09 eV.", "The remaining notes are on the crystal's structure and ground state.", "The crystal lies 23 meV per atom above another structure of this formula, one built by analogy with a form of ZnAl₂Se₄, in space group I-4."]}, "run_times": {"this_property": ["r²SCAN+rVV10 single point, 6 runs (7 atoms): from 5 s (36 k-points, cell with vacuum) to 13 s (108 k-points) on 4 vCPUs, summing to 59 s.", "r²SCAN+rVV10 relaxation in a fixed cell, 2 runs (7 atoms, 36 k-points, cell with vacuum): 17 s (3 steps) and 18 s (4 steps) on 4 vCPUs (AMD EPYC).", "r²SCAN+rVV10 single point with band energies, 6 runs (7 atoms, 36 k-points, cell with vacuum): from 7 s (bands at 16 k-points) to 14 s (bands at 18 k-points) on 4 vCPUs, summing to 70 s.", "HSE06 single point with band energies, 2 runs (7 atoms): 18 s (64 k-points, bands at 2 k-points) and 24 s (36 k-points, bands at 1 k-point, cell with vacuum) on 16 vCPUs (AMD EPYC).", "Together these used 22 vCPU-minutes."]}}